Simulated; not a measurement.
{"formula": "Sc3CuAl3Sn2", "space_group": "P-62m", "property": "Mössbauer parameters", "of": {"nucleus": "119Sn"}, "method": {"name": "r²SCAN", "program": "dft", "known_error": "In our tests its isomer shifts missed 27 measured ones by 0.12 mm/s on average, and its splittings were typically a quarter off, and too large for tin(II)."}, "notes": ["The parameters are for atoms at rest. Velocities are for the γ ray of 23.87 keV. The splitting has the sign of eQVzz, for the excited level's tabulated quadrupole moment Q of −132 mb (Stone, IAEA, INDC(NDS)-0833, 2021).", "The isomer shift is against CaSnO₃ or SnO₂, from the density at the nucleus by a straight line that is fitted to the measured shifts of 27 sites. How well it ranks similar crystals hasn't been tested.", "Spin–orbit coupling is left out, which can move the gradients at and beside Sn. In our tests it moved some heavy elements' by next to nothing, and Bi's in Bi₂Se₃ by over half."], "values": {"sites": {"Sn": {"isomer_shift_mm_per_s": 1.74, "quadrupole_splitting_mm_per_s": 0.87, "Vzz_1e21_V_per_m2": -10.5, "asymmetry": 0, "Vzz_axis": "along c"}}}, "structure": {"cell": {"a": 7.052, "c": 4.042}, "sites": [["Sc", "3f", 0.3841, 0, 0], ["Cu", "1a", 0, 0, 0], ["Al", "3g", 0.7743, 0, 0.5], ["Sn", "2d", "1/3", "2/3", 0.5]], "relaxed_in": "r²SCAN", "starting_structure": "a calculated one from the Alexandria database"}, "ground_state": {"method": "r²SCAN", "program": "dft", "energy_above_hull_meV_per_atom": 41, "magnetic_order": "none"}, "notes_on_the_results": {"notes": ["By Löwdin's projections, Sn's valence shell holds 1.29 s and 3.22 p electrons, of which the p orbital along the axis of Vzz holds 1.20 electrons, and the two across it 1.01 each on average. These counts move charge from anions to cations, so they compare only between sites with like neighbours, and to about 0.03 electron. In our tests an imbalance of under 0.2 electron followed the gradient poorly. In a few test crystals an s electron was worth about +3.6 mm/s of shift, and a p electron −0.4."]}, "run_times": {"this_property": ["r²SCAN single point with electric field gradients (9 atoms, 2,880 k-points): 12 s on 16 vCPUs (AMD EPYC).", "r²SCAN single point with electric field gradients (9 atoms, 1,296 k-points): 34 s on 4 vCPUs (AMD EPYC).", "r²SCAN single point (9 atoms, 588 k-points): 25 s on 4 vCPUs (AMD EPYC).", "Together these used 7.1 vCPU-minutes."]}}